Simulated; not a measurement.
{"formula": "K4BiIn3O8", "space_group": "R-3m", "property": "electric field gradients and quadrupole couplings", "method": {"name": "r²SCAN", "program": "dft", "known_error": "In our tests on 74 crystals, 83 quadrupole couplings of various elements lay typically 10% from the measured ones, and within 25% four times in five, though small ones can be far off."}, "notes": ["The gradients are for atoms at rest. Vzz is the tensor's principal value of largest size. A coupling is the size of eQVzz/h, for the isotope's tabulated quadrupole moment Q (Stone, IAEA, INDC(NDS)-0833, 2021, and for Bi arXiv:2503.19488). A site's number counts its element's sites in the structure's order. The gradients are calculated with harder PAW data than usual, which can change the gradients at elements other than Bi by about a tenth.", "Spin–orbit coupling is left out, which can move the gradients at and beside Bi and In. In our tests it moved some heavy elements' by next to nothing, and Bi's in Bi₂Se₃ by over half.", "The remaining notes are on the crystal's structure and ground state.", "The gap of an oxide of Zn, Cd, In or tetravalent Sn in r²SCAN is often half the real one."], "values": {"sites": {"K1": {"Vzz_1e21_V_per_m2": -5.56, "asymmetry": 0.0, "isotope": "39K", "quadrupole_coupling_size_MHz": 8.1, "highest_NQR_line_MHz": 4.05}, "K2": {"Vzz_1e21_V_per_m2": -3.94, "asymmetry": 0.19, "isotope": "39K", "quadrupole_coupling_size_MHz": 5.75, "highest_NQR_line_MHz": 2.89}, "Bi": {"Vzz_1e21_V_per_m2": 6.69, "asymmetry": 0.0, "Vzz_axis": "along c", "isotope": "209Bi", "quadrupole_coupling_size_MHz": 68.3, "highest_NQR_line_MHz": 11.4}, "In": {"Vzz_1e21_V_per_m2": 6.66, "asymmetry": 0.31, "isotope": "115In", "quadrupole_coupling_size_MHz": 124, "highest_NQR_line_MHz": 20.6}, "O1": {"Vzz_1e21_V_per_m2": -3.75, "asymmetry": 0.0, "isotope": "17O", "quadrupole_coupling_size_MHz": 2.32, "highest_NQR_line_MHz": 0.697}, "O2": {"Vzz_1e21_V_per_m2": -3.4, "asymmetry": 0.74, "isotope": "17O", "quadrupole_coupling_size_MHz": 2.1, "highest_NQR_line_MHz": 0.581}}}, "structure": {"cell": {"a": 6.778, "c": 18.389}, "sites": [["K", "3a", 0, 0, 0], ["K", "9e", 0.5, 0, 0], ["Bi", "3b", 0, 0, 0.5], ["In", "9d", 0.5, 0, 0.5], ["O", "6c", 0, 0, 0.2287], ["O", "18h", 0.158, 0.842, 0.1035]], "relaxed_in": "r²SCAN", "starting_structure": "a calculated one from the Alexandria database"}, "ground_state": {"method": "r²SCAN", "program": "dft", "energy_above_hull_meV_per_atom": 48, "magnetic_order": "none"}, "notes_on_the_results": {"notes": ["By Löwdin's projections, Bi's p orbital along the axis of Vzz holds 0.60 electrons, and the two across it 0.56 each on average. These counts move charge from anions to cations, so they compare only between sites with like neighbours, and to about 0.03 electron. In our tests an imbalance of under 0.2 electron followed the gradient poorly."]}, "run_times": {"this_property": ["r²SCAN single point with electric field gradients (16 atoms, 196 k-points, 800 eV cutoff): 50 s on 4 vCPUs (Intel Xeon).", "r²SCAN single point (16 atoms, 196 k-points): 29 s on 4 vCPUs (Intel Xeon).", "Together these used 5.3 vCPU-minutes."]}}